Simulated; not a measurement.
{"step": "IrH(CO)4* → IrH(CO)3* + CO*", "covered_by": "NH*, 6 in the cell, or 5.8 a nm²", "face": "Ir(111)", "about": "Part of a network of reactions for the thermal atomic layer deposition of Ir on itself. The slab was cut from the crystal at rev-vdW-DF2's lattice (a = 3.859 Å), and is 11.1 Å thick, with its lowest 67% of atoms held. In rev-vdW-DF2's tests of this slab with Cl, CO and an adatom, a finer k-mesh than the energies' moved an energy of adsorption by up to 0.02 eV (1.0%), a wider cell (where the site was the same) by 0.05 eV (2.3%), and more held layers by 0.06 eV (2.9%), where the percentages are of those energies' mean size.", "method": "Plane-wave PAW DFT in our DFT code. rev-vdW-DF2 made the structures and vibrations, from starts that learned potentials proposed, and r²SCAN+rVV10, optB88-vdW and RPBE are single points on those structures. optB88-vdW is close kin to rev-vdW-DF2, so their agreement shows little. RPBE has no dispersion, so it binds large fragments too weakly, to the slab and to each other. A star marks what is adsorbed. Energies are electronic, with no zero-point energy unless they say so. PET-MAD ran with D3 dispersion. The slab is Ir96, with its lowest 64 atoms held, in a cell of 1.03 nm² by 30 Å, with a dipole correction. Its k-mesh is 2×2 shifted for structures and 3×3 shifted for energies, which are extrapolated from a Gaussian smearing of 0.2 eV. Each energy had a search for lower electronic states. rev-vdW-DF2's also tested for a magnet, and the other methods have spin only where it found one. In a bond or a structure the slab's atoms are marked (s) and the layer's (l), and z is from the slab's highest atom under the layer alone. Atoms count as bonded within 1.22 times the sum of their covalent radii plus 0.1 Å, and hollows of different stacking aren't told apart. Wavenumbers are with the slab held still, so by the reduced mass the stretch of a bond to one of its atoms is too low, by up to about half where that atom is much the lighter. The layer is held still too, so the stretch of a heavy atom's bond to one of its light atoms can be several times too low. The layer's copies are spectators, and whatever the equation names is added to them. Every structure has that same count, which stay whole on the slab but are arranged anew, and its energy is taken against the layer alone, as its own search arranged it, which needn't be the lowest way. What is added can squeeze the spectators into the rest of a small cell, which can cost more than on a wide face at this coverage. Only a metal atom that is added, bare or in a complex, may bond to spectators, and not if one of its ligands is their like. Any other bond to one counts as another species, and so as another step. Whether such a layer would form, or last at a process's temperature, isn't tested here. Each reactant and product is at its lowest found, in a cell of its own with the whole layer. But IrH(CO)4* was sought by landing the free molecule, so a lower form may lie behind a barrier. A path may pass through such a form, and the values still count from the given one.", "the_layer_alone_in_rev-vdW-DF2": {"copies_by_their_bonds": {"N to 3 Ir": 6}}, "search": "The learned potential PET-MAD began 18 scans and 40 guesses with the bonds half made, tried tops in 96 further arrangements of the spectators, and refined the lowest. DFT tried 3 of its lowest paths, and a lower one may exist. Moves between sites, of the spectators too, are taken to be faster than the step.", "known_errors": ["Against 15 barriers of small molecules on Ru, Rh, Ir and NiAl, derived from measurements (three are those of functionals that match molecular beams, one of them RPBE), the mean absolute error was 0.41 eV (46% of the mean size) in rev-vdW-DF2, 0.50 (55%) in r²SCAN+rVV10, 0.35 (39%) in optB88-vdW and 0.16 (18%) in RPBE. On average rev-vdW-DF2 put the 7 from the gas 0.56 eV (77%) too low, the 5 splittings on the surface 0.29 eV (31%) too low and the 3 recombinations 0.28 eV (22%) too high. In rev-vdW-DF2, 29 differences between them of over 0.2 eV (0.87 on average) were 58% off, and 86% had the right sign. So rev-vdW-DF2 missed our pass mark (0.2 eV and 25%, with differences under 50% off and 85% right in sign). RPBE met it. Trends between faces are barely tested. No measured case had a halogen, a precursor or a large ligand, or was on Mo or a silicide.", "In all 26 whole reactions that were checked against tabulated enthalpies (of metal halides, carbonyls and RuO₄), all four methods put the way from the gaseous precursor to the film too far uphill, by a mean 1.6 to 1.9 eV a molecule (47% to 57% of the mean size). Their spread doesn't show this error, and how it's shared among the steps is unknown.", "That check is of clean faces. Among spectators only two values were checked, water's binding among O on Ru and CO's barrier to burning among O on Rh (with 0.44 of a layer, against the measured 0.5), and the mean absolute error was 0.18 eV (20% of the mean size) in rev-vdW-DF2, 0.33 (37%) in r²SCAN+rVV10, 0.18 (21%) in optB88-vdW and 0.27 (30%) in RPBE. These are too few for a pass.", "A lower arrangement may exist. A fragment that is no step's reactant has seldom had such a start.", "Of 161 random states and tops on covered faces, a search twice as long from another seed found one lower by over 0.1 eV for 29 (18%), by 1.12 eV at most, and only a higher one for 25. It found one for 1 of the 2 that had none.", "In 14 random cases with no spin in the narrower cells, VASP's r²SCAN+rVV10 gave the saddles' heights over their two ends within 0.008 eV of this program's on average (1.0% of their mean size), and 0.04 eV at worst."], "outcome": "The top is a saddle that was converged on DFT's forces, with a negative curvature along its mode. DFT relaxations from its two sides gave the structures before and after it. Those could stop at 0.05 eV/Å, so either may be a shelf and no true minimum. The Ir–C distance is already 2.74 Å in the minimum before this saddle, which is past what counts as a bond. ", "top_above_the_reactants_eV": {"covered": {"rev-vdW-DF2": 0.1, "r²SCAN+rVV10": 0.21, "optB88-vdW": 0.11, "RPBE": -0.07, "range": "0.28 eV, 229% of their mean size (0.11 eV without RPBE)"}}, "top_above_the_free_molecule_eV": {"covered": {"rev-vdW-DF2": -2.61, "r²SCAN+rVV10": -3.17, "optB88-vdW": -2.54, "RPBE": -0.77, "range": "2.40 eV, 106% of their mean size (0.63 eV without RPBE)", "signs": "agree"}}, "entrance": "PET-MAD pressed the molecule through the layer onto the slab and lifted it off in several ways, and DFT relaxed only the highest point of the lowest one or two, with the height of its centre held and springs that keep its bonds from stretching far, which can raise it. A point whose layer then moved by over 0.8 Å is passed over, so the easiest way in may be lower. It lay 4.1 Å from the slab, and at -0.34 eV against the free molecule in rev-vdW-DF2. So no clear barrier over the gas was seen, but the potential may hide one further in.", "rates": {"about": "By transition-state theory, at kT/h over the highest in free energy of the top and the two sides, with no tunnelling, diffusion or count of equivalent paths. Where two fragments meet, a constant is per site, and is to be multiplied by both coverages. The adsorbate's atoms vibrate harmonically on a rigid slab, with imaginary modes and those under 50 cm⁻¹ raised to that, which understates the entropy of what is loosely bound. They leave out the layer's own vibrations and the entropy of its arrangements. The products apart have no energy here, so no rise to them is counted.", "°C": [200, 300, 400], "forward": {"rev-vdW-DF2_zero_point_change_to_the_top_eV": -0.02, "rev-vdW-DF2_prefactor_over_the_top_at_300_°C_per_s": "4.8e+12", "log10_rate_constant_per_s": {"rev-vdW-DF2": [11.7, 11.9, 12.1], "r²SCAN+rVV10": [10.6, 11.0, 11.3], "optB88-vdW": [11.7, 11.9, 12.0], "RPBE": [13.0, 13.1, 13.1], "range": [2.4, 2.1, 1.8], "range_without_RPBE": [1.1, 0.9, 0.8]}}, "from_the_gas": {"about": "Of an ideal gas that is trapped at every collision, and then either leaves or takes this step, on 15 sites a nm². It assumes a free way to where the path begins, which may be a ready hole in the layer, so the real chance may be orders of magnitude lower.", "collisions_per_site_and_s_at_10_Pa": [4600.0, 4200.0, 3900.0], "log10_chance_per_collision_if_the_way_in_is_free": {"rev-vdW-DF2": [0.0, 0.0, 0.0], "r²SCAN+rVV10": [0.0, 0.0, 0.0], "optB88-vdW": [0.0, 0.0, 0.0], "RPBE": [-0.1, -0.4, -1.0], "range": [0.1, 0.4, 1.0], "range_without_RPBE": [0.0, 0.0, 0.0]}}}, "in_rev-vdW-DF2": {"apart": {"IrH(CO)4*": "Ir to 3 Ir; C to 1 Ir (×2); H to 1 Ir"}, "along_the_path": {"before": {"eV_against_the_top_on_the_structures_mesh": -0.06, "parting_Ir1–C6_Å": 2.74, "bonded": "Ir to 3 Ir; C to 1 Ir (×2); H to 1 Ir"}, "top": {"eV_against_the_top_on_the_structures_mesh": 0.0, "parting_Ir1–C6_Å": 3.03, "bonded": "Ir to 3 Ir; C to 1 Ir (×2); H to 1 Ir"}, "after": {"eV_against_the_top_on_the_structures_mesh": -0.2, "parting_Ir1–C6_Å": 3.33, "bonded": "Ir to 3 Ir; C to 1 Ir; C to 2 Ir; H to 1 Ir"}}, "at_the_top": {"bonds_to_the_slab_Å": {"Ir1–Ir(s)": [2.67, 2.73, 2.87], "C2–Ir(s)": [2.01], "C6–Ir(s)": [1.87], "H10–Ir(s)": [1.68]}, "own_bonds_Å": {"Ir1–C2": 2.06, "C2–O3": 1.2, "Ir1–C4": 1.86, "C4–O5": 1.16, "C6–O7": 1.18, "Ir1–C8": 1.9, "C8–O9": 1.16, "Ir1–H10": 1.91}, "bader_charge_e": -0.48, "bader_charges_e": {"Ir1": 0.56, "C2": 0.79, "O3": -1.12, "C4": 0.95, "O5": -1.12, "C6": 0.86, "O7": -1.13, "C8": 0.96, "O9": -1.1}, "work_function_eV": {"the_layer_alone": 3.56, "with_it": 4.54}, "wavenumbers_cm-1": "141i 41 50 60 70 75 88 92 118 136 259 306 380 391 415 427 462 477 482 503 509 516 543 641 921 1698 1736 1863 1959 2014", "to_the_nearest_spectators_Å": ["O5–H(l) 2.18", "C2–N(l) 2.57", "H10–N(l) 2.87"], "structure_Å": "Ir1 0.00 0.00 2.10; C2 1.80 -1.00 2.22; O3 2.41 -1.27 3.21; C4 0.60 1.51 3.01; O5 0.96 2.42 3.63; C6 -2.80 1.09 1.68; O7 -3.22 1.23 2.77; C8 -0.87 -0.79 3.60; O9 -1.40 -1.22 4.53; H10 -0.72 -1.64 1.44; Ir(s) 0.95 0.95 -0.20; Ir(s) -1.83 0.94 0.09; Ir(s) -0.46 -1.40 -0.19; Ir(s) 2.20 -1.34 0.28; H(l) 1.05 4.05 2.18; N(l) 3.76 -2.24 1.12; N(l) -0.42 -4.48 1.17"}}, "notes": ["On the clean face's lowest proposed path DFT found no saddle, as it only falls towards the products, so there is no top to compare.", "Where a top lies below the reactants or the products, the barrier is only the rise to the higher of those."], "doubts": ["Some of these results are doubtful; see the notes after them."], "notes_on_the_results": {"doubts": ["In rev-vdW-DF2 5 of 7 starts of IrH(CO)4* didn't stay as they were. The lowest of those became IrH(CO)3* + CO*, 0.10 eV below the given state, which may be short-lived."]}, "run_times": ["a search for a fragment's layers with the learned potential PET-MAD (136 atoms): 1,955 s on 16 vCPUs (AMD EPYC).", "anneals by molecular dynamics, and relaxations with a learned potential, and not DFT (108 atoms): 122 s on one shared H100.", "relaxations with a learned potential, and not DFT (108 atoms): 1 s on one shared H100.", "rev-vdW-DF2 relaxation of a slab in our DFT code, 5 runs (108 atoms): 86 to 138 s each on 16 vCPUs (AMD EPYC, Intel Xeon).", "rev-vdW-DF2 single point on a slab in our DFT code, with a search for lower electronic states, 4 runs (108 to 118 atoms): 41 to 806 s each on 16 vCPUs (AMD EPYC, Intel Xeon).", "a search for a fragment's poses with the learned potential PET-MAD (106 atoms): 2,146 s on 16 vCPUs (AMD EPYC).", "a search for a step's saddles with the learned potential PET-MAD, 2 runs (106 to 118 atoms): 2,020 to 3,838 s each on 16 vCPUs (AMD EPYC).", "a search for a fragment's poses among spectators with the learned potential PET-MAD (118 atoms): 1,115 s on 16 vCPUs (Intel Xeon).", "rev-vdW-DF2 search for a saddle and its ends in our DFT code, with the learned potential PET-MAD choosing the steps, 3 runs (118 atoms): 414 to 2,654 s each on 16 vCPUs (AMD EPYC, Intel Xeon).", "r²SCAN+rVV10 single point on a slab in our DFT code, with a search for lower electronic states, 2 runs (108 to 118 atoms): 210 to 411 s each on 16 vCPUs (AMD EPYC).", "optB88-vdW single point on a slab in our DFT code, with a search for lower electronic states, 2 runs (108 to 118 atoms): 69 to 115 s each on 16 vCPUs (AMD EPYC).", "RPBE single point on a slab in our DFT code, with a search for lower electronic states, 2 runs (108 to 118 atoms): 105 to 147 s each on 16 vCPUs (Intel Xeon).", "rev-vdW-DF2 force constants of an adsorbate by finite differences in our DFT code, 2 runs (118 atoms): 1,028 to 1,213 s each on 16 vCPUs (AMD EPYC, Intel Xeon)."]}